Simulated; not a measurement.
{"material": "amorphous SiO₂/largely crystalline HfO₂ with an oxide layer of 50% Ga and 50% Nb", "family": "dipole layers between amorphous silica and largely crystalline hafnia", "design": {"dopant": "Ga", "codopant": "Nb", "share": 50}, "added_cations_1e14_per_cm2": {"Ga": 3.63, "Nb": 3.63}, "method": "Learned potentials made this structure. NEP89 quenched the two films, and PET-MAD relaxed them, and then, with every mass set to 25 u, melted the middle of the stack at 5000 K, held it at 3200 K for 4.5 ps, cooled it to 1400 K in 9 ps and then to 100 K, and relaxed it. r²SCAN at 500 eV (PAW, Γ point, dipole correction) then relaxed it for up to 12 steps, towards 0.12 eV/Å. Atoms tagged 0 stayed where the potentials put them, and those tagged 2 moved as one body. The undoped stacks' and crystalline oxides' values were calculated beforehand in the DFT code, with the same PAW files. A threshold shift is the vacuum step of a blank, which is the same stack with a layer of HfO₂, less this stack's.", "check_against_measurements": "This method missed its check: for six elements, differences between mean shifts were 0.32 V off, where 0.25 was allowed and predicting no change gives 0.44. That supports a large change's direction, and not its size. The other quantities are unchecked. No measured shift was compared for Ga. No measured shift was compared for Nb.", "limits": "There is no silicon channel, gate metal or fixed charge, and the layer was put at the interface by hand. The potentials have no explicit long-range electrostatics. PET-MAD's energies favour large dipoles more than r²SCAN's do, so it probably exaggerates differences between layers. The slab's free faces can set its gap. The melt's height is fixed by an assumed volume for each oxide, which the added thickness mostly repeats.", "note": "This is one small glass. Its step scatters from glass to glass by 0.6 to 1.2 V, depending on the layer, so only the mean of many is a prediction. A state's shares are as the DFT code divides it among the atoms, and another division would give other shares.", "zero_of_the_shifts": "The blank only adds HfO₂ to HfO₂, which should shift nothing, yet its vacuum step lies 0.26 ± 0.05 V from that of the stack with no layer, for an unknown cause. So the zero of these shifts is unsure by about that much, and those from the blank were mostly more negative than the measured ones. This layer's mean shift is negative from the blank and positive from the stack with no layer, so the calculation doesn't show which way it moves a threshold.", "threshold_shift_of_all_cells_V": {"mean": -0.053, "standard_error": 0.07, "cells": 127, "mean_from_the_stack_with_no_layer": 0.209}, "r2SCAN": {"vacuum_step_hafnia_less_silica_eV": -0.865, "slab_gap_eV": 3.18, "highest_filled_state_shares": {"O": 0.95, "Si": 0.0, "Hf": 0.04, "Nb": 0.0, "Ga": 0.0}, "lowest_empty_state_shares": {"O": 0.51, "Si": 0.05, "Hf": 0.0, "Nb": 0.01, "Ga": 0.42}, "threshold_shift_V": -0.43, "largest_force_left_eV_per_angstrom": 0.079, "dopants": {"Ga": {"effective_coordination_number": 3.77, "oxygen_bond_angstrom": 1.894, "share_of_its_oxygens_on_Si": 0.46, "share_of_its_oxygens_on_Hf": 0.38}, "Nb": {"effective_coordination_number": 4.54, "oxygen_bond_angstrom": 1.901, "share_of_its_oxygens_on_Si": 0.28, "share_of_its_oxygens_on_Hf": 0.67}}, "Si_O_Si_bridges": 39, "oxygens_on_one_Si": 18, "O_O_bonds": 0}, "structure_from_the_learned_potentials": {"cell_angstrom": [10.5, 10.5, 29.0], "elements": "O O Si O O O O Si O O O Si O O O Si O Si Si O O O O O O O Si O Si Si O O O Si O O Si O Si O Si O O O O Si O O Si O Si O O O O Si O O Si O O Si Si O O Si Si O Si Si O O O O Hf O O O O O O O O O Hf Hf O Hf Hf O O Hf O Hf O O O Hf O Hf Hf O O O O O O Hf Hf O O O Hf Hf O O Hf O Hf O O Hf O O O Hf O O O O Hf Hf O Hf O O O Hf O O O O Hf Hf Nb Ga O O O O Ga Ga O Nb O Nb O O O O O Nb O O Ga O O O", "tags": "100010011000011001001011001001101010111110011001111100111000010011110011221211122212221211122112112121212221221112121211222212211112221121112121111111111111111111111111", "positions_angstrom": [[7.695, 0.954, 10.713], [10.329, 9.98, 5.362], [3.38, 1.358, 6.065], [6.757, 5.049, 8.259], [0.796, 9.106, 9.769], [6.169, 8.656, 5.562], [4.841, 9.188, 7.744], [10.379, 4.766, 14.863], [4.27, 1.813, 14.691], [3.032, 5.545, 5.137], [8.821, 7.913, 5.438], [7.364, 7.682, 6.105], [7.902, 3.769, 6.29], [8.633, 9.181, 11.472], [5.392, 7.058, 9.107], [0.332, 0.782, 6.18], [10.494, 8.426, 7.47], [4.13, 2.102, 9.063], [10.331, 9.633, 8.559], [9.469, 2.91, 8.286], [9.278, 4.549, 10.519], [4.723, 3.605, 8.886], [6.398, 9.27, 9.978], [5.349, 1.275, 9.728], [10.488, 4.592, 6.582], [1.016, 7.548, 5.171], [10.17, 3.59, 9.589], [3.54, 8.05, 5.799], [9.413, 3.357, 6.725], [6.145, 4.518, 12.168], [2.883, 1.89, 10.076], [0.295, 0.471, 7.784], [0.351, 2.492, 10.542], [10.304, 8.426, 5.84], [5.023, 5.367, 11.384], [1.853, 0.997, 5.745], [1.646, 10.355, 13.222], [7.935, 6.712, 9.999], [6.258, 1.609, 11.041], [7.526, 5.413, 12.264], [1.831, 2.344, 11.193], [9.912, 2.078, 5.858], [6.963, 6.157, 5.802], [9.841, 6.871, 11.783], [0.866, 4.575, 9.04], [3.625, 4.202, 5.903], [1.872, 6.428, 7.302], [2.244, 6.792, 13.308], [7.855, 9.911, 10.274], [3.728, 8.858, 10.107], [6.92, 6.628, 8.76], [1.69, 1.251, 12.359], [3.558, 1.579, 7.672], [3.666, 2.724, 5.213], [7.741, 2.134, 17.051], [5.071, 8.666, 9.258], [5.626, 0.901, 12.343], [4.324, 0.111, 5.598], [2.386, 6.914, 5.819], [5.187, 4.408, 6.27], [7.48, 7.823, 7.705], [9.721, 8.432, 12.372], [4.714, 9.126, 6.143], [2.556, 3.998, 7.126], [3.998, 5.517, 15.262], [8.64, 5.87, 11.19], [7.586, 0.622, 16.591], [10.302, 1.2, 17.561], [6.7, 4.818, 6.648], [1.29, 4.928, 7.538], [0.653, 9.199, 12.52], [8.81, 9.857, 8.99], [6.412, 5.67, 23.799], [1.162, 8.424, 22.038], [6.466, 3.227, 18.414], [1.153, 5.696, 21.847], [2.942, 4.408, 20.15], [6.364, 0.113, 15.608], [2.624, 1.56, 19.456], [4.666, 8.426, 22.026], [4.664, 0.45, 21.842], [6.412, 0.42, 23.794], [6.43, 9.696, 20.194], [2.909, 5.671, 23.793], [9.914, 9.544, 22.336], [8.16, 1.706, 23.431], [1.118, 3.724, 18.444], [8.161, 6.955, 23.428], [9.761, 3.068, 17.684], [8.759, 10.498, 15.612], [1.542, 9.784, 18.02], [4.662, 1.708, 23.425], [4.66, 3.174, 22.036], [0.321, 10.19, 16.416], [6.459, 4.459, 20.141], [9.912, 8.108, 23.863], [1.164, 5.578, 15.613], [8.047, 5.754, 19.762], [6.41, 8.111, 23.85], [4.596, 5.924, 19.7], [4.661, 6.96, 23.42], [3.169, 9.816, 13.341], [6.409, 2.861, 23.86], [7.61, 10.212, 17.963], [1.158, 3.171, 22.035], [9.909, 5.666, 23.799], [8.168, 8.42, 22.038], [8.233, 0.634, 19.767], [9.907, 4.29, 22.328], [9.908, 2.859, 23.856], [6.328, 6.985, 20.058], [9.838, 4.856, 20.282], [3.118, 8.491, 18.273], [2.908, 4.292, 22.328], [8.827, 2.427, 19.402], [2.915, 8.11, 23.85], [9.28, 6.799, 16.927], [9.915, 0.418, 23.808], [6.454, 8.4, 18.563], [2.717, 6.888, 19.489], [2.909, 2.86, 23.856], [2.915, 9.543, 22.325], [8.167, 0.445, 21.85], [4.663, 5.695, 21.843], [8.302, 7.43, 18.651], [1.16, 1.707, 23.428], [2.916, 0.419, 23.792], [4.742, 9.725, 18.198], [6.479, 3.178, 11.303], [2.959, 9.633, 20.179], [4.652, 0.587, 19.668], [6.412, 4.292, 22.33], [8.158, 3.167, 22.036], [1.158, 6.957, 23.427], [6.4, 1.705, 19.814], [8.15, 4.661, 18.026], [8.159, 5.695, 21.847], [1.149, 5.448, 19.643], [3.027, 3.322, 16.536], [9.156, 5.761, 15.219], [1.157, 0.448, 21.847], [2.766, 8.112, 16.265], [6.418, 9.543, 22.325], [4.886, 0.104, 13.921], [7.569, 8.939, 14.892], [1.567, 5.452, 12.221], [2.463, 3.865, 11.546], [10.157, 3.436, 15.734], [5.923, 3.624, 16.36], [10.154, 8.367, 16.294], [1.312, 0.158, 19.75], [3.814, 4.737, 10.233], [6.088, 8.878, 13.828], [4.609, 3.594, 15.211], [4.828, 7.238, 18.108], [3.097, 3.172, 18.368], [2.316, 6.227, 10.577], [4.682, 2.004, 18.177], [8.976, 8.329, 13.805], [10.018, 10.131, 20.144], [7.292, 7.877, 16.355], [2.582, 6.641, 15.128], [0.329, 4.616, 13.302], [0.234, 6.32, 18.161], [2.167, 8.002, 10.131], [5.596, 4.073, 13.614], [1.112, 0.163, 14.7], [4.656, 4.443, 18.371]]}, "structure_after_r2SCAN": {"cell_angstrom": [10.5, 10.5, 29.0], "elements": "O O Si O O O O Si O O O Si O O O Si O Si Si O O O O O O O Si O Si Si O O O Si O O Si O Si O Si O O O O Si O O Si O Si O O O O Si O O Si O O Si Si O O Si Si O Si Si O O O O Hf O O O O O O O O O Hf Hf O Hf Hf O O Hf O Hf O O O Hf O Hf Hf O O O O O O Hf Hf O O O Hf Hf O O Hf O Hf O O Hf O O O Hf O O O O Hf Hf O Hf O O O Hf O O O O Hf Hf Nb Ga O O O O Ga Ga O Nb O Nb O O O O O Nb O O Ga O O O", "tags": "100010011000011001001011001001101010111110011001111100111000010011110011221211122212221211122112112121212221221112121211222212211112221121112121111111111111111111111111", "positions_angstrom": [[7.776, 0.912, 10.747], [10.329, 9.98, 5.362], [3.38, 1.358, 6.065], [6.757, 5.049, 8.259], [0.808, 9.086, 9.748], [6.169, 8.656, 5.562], [4.841, 9.188, 7.744], [10.488, 4.671, 14.77], [4.41, 1.717, 14.673], [3.032, 5.545, 5.137], [8.821, 7.913, 5.438], [7.364, 7.682, 6.105], [7.902, 3.769, 6.29], [8.733, 9.121, 11.423], [5.421, 7.061, 9.128], [0.332, 0.782, 6.18], [10.494, 8.426, 7.47], [4.196, 2.079, 9.045], [10.331, 9.633, 8.559], [9.469, 2.91, 8.286], [9.332, 4.481, 10.537], [4.723, 3.605, 8.886], [6.43, 9.257, 9.997], [5.493, 1.296, 9.607], [10.488, 4.592, 6.582], [1.016, 7.548, 5.171], [10.216, 3.547, 9.581], [3.54, 8.05, 5.799], [9.413, 3.357, 6.725], [6.24, 4.483, 12.12], [3.016, 1.789, 10.117], [0.295, 0.471, 7.784], [0.45, 2.426, 10.466], [10.304, 8.426, 5.84], [5.086, 5.332, 11.384], [1.853, 0.997, 5.745], [1.757, 10.295, 13.171], [8.006, 6.666, 9.962], [6.344, 1.62, 10.965], [7.598, 5.408, 12.242], [1.912, 2.288, 11.162], [9.912, 2.078, 5.858], [6.963, 6.157, 5.802], [9.949, 6.818, 11.708], [0.879, 4.568, 9.036], [3.625, 4.202, 5.903], [1.872, 6.428, 7.302], [2.306, 6.764, 13.197], [7.9, 9.876, 10.278], [3.749, 8.871, 10.1], [6.943, 6.623, 8.762], [1.739, 1.206, 12.335], [3.558, 1.579, 7.672], [3.666, 2.724, 5.213], [7.885, 2.046, 16.926], [5.098, 8.67, 9.262], [5.633, 0.936, 12.238], [4.324, 0.111, 5.598], [2.386, 6.914, 5.819], [5.187, 4.408, 6.27], [7.48, 7.823, 7.705], [9.839, 8.376, 12.308], [4.714, 9.126, 6.143], [2.556, 3.998, 7.126], [4.106, 5.422, 15.089], [8.713, 5.831, 11.159], [7.724, 0.53, 16.497], [10.411, 1.094, 17.489], [6.7, 4.818, 6.648], [1.29, 4.928, 7.538], [0.78, 9.138, 12.441], [8.806, 9.852, 8.957], [6.571, 5.552, 23.708], [1.321, 8.306, 21.948], [6.636, 3.109, 18.334], [1.312, 5.578, 21.757], [3.1, 4.287, 20.055], [6.499, 0.019, 15.516], [2.794, 1.439, 19.384], [4.825, 8.308, 21.936], [4.823, 0.333, 21.751], [6.571, 0.302, 23.704], [6.593, 9.583, 20.098], [3.068, 5.554, 23.702], [10.074, 9.426, 22.246], [8.319, 1.589, 23.341], [1.28, 3.576, 18.384], [8.32, 6.838, 23.338], [9.919, 2.979, 17.609], [8.893, 10.39, 15.528], [1.689, 9.684, 17.944], [4.821, 1.591, 23.335], [4.82, 3.057, 21.946], [0.443, 10.064, 16.369], [6.633, 4.348, 20.055], [10.071, 7.991, 23.773], [1.277, 5.504, 15.486], [8.204, 5.641, 19.679], [6.569, 7.993, 23.76], [4.749, 5.813, 19.619], [4.82, 6.843, 23.33], [3.288, 9.779, 13.267], [6.568, 2.743, 23.77], [7.744, 10.118, 17.867], [1.317, 3.054, 21.945], [10.068, 5.549, 23.708], [8.327, 8.303, 21.948], [8.377, 0.526, 19.677], [10.066, 4.173, 22.238], [10.067, 2.741, 23.766], [6.479, 6.87, 19.971], [9.991, 4.718, 20.186], [3.265, 8.368, 18.18], [3.067, 4.174, 22.238], [8.9, 2.34, 19.283], [3.074, 7.992, 23.759], [9.376, 6.658, 16.847], [10.074, 0.3, 23.717], [6.6, 8.283, 18.477], [2.85, 6.755, 19.374], [3.068, 2.742, 23.765], [3.074, 9.425, 22.234], [8.326, 0.327, 21.76], [4.822, 5.578, 21.753], [8.445, 7.327, 18.569], [1.319, 1.589, 23.337], [3.075, 0.301, 23.702], [4.88, 9.61, 18.103], [6.598, 3.187, 11.2], [3.115, 9.505, 20.088], [4.802, 0.465, 19.574], [6.571, 4.174, 22.24], [8.317, 3.05, 21.946], [1.318, 6.84, 23.337], [6.538, 1.583, 19.728], [8.313, 4.58, 17.919], [8.318, 5.577, 21.756], [1.29, 5.315, 19.542], [3.19, 3.294, 16.479], [9.252, 5.646, 15.116], [1.316, 0.331, 21.756], [2.878, 7.993, 16.185], [6.577, 9.426, 22.235], [5.022, 0.05, 13.823], [7.687, 8.852, 14.81], [1.624, 5.414, 12.138], [2.521, 3.826, 11.479], [10.315, 3.345, 15.66], [6.078, 3.565, 16.295], [10.244, 8.256, 16.262], [1.472, 0.044, 19.677], [3.873, 4.74, 10.22], [6.246, 8.845, 13.684], [4.758, 3.509, 15.153], [4.973, 7.125, 18.03], [3.271, 3.065, 18.302], [2.399, 6.208, 10.509], [4.836, 1.887, 18.08], [9.126, 8.251, 13.749], [10.174, 10.032, 20.049], [7.385, 7.764, 16.251], [2.698, 6.558, 15.002], [0.408, 4.534, 13.198], [0.343, 6.138, 18.051], [2.195, 8.006, 10.143], [5.74, 3.958, 13.55], [1.227, 0.054, 14.656], [4.831, 4.328, 18.307]]}, "run_times": ["melt and quench of 2 cells with the learned potential PET-MAD, 64 runs (168 atoms): 3,096 to 5,842 s each on 4 vCPUs (AMD EPYC, Intel Xeon).", "r²SCAN relaxation, 127 runs (168 atoms): 116 to 860 s each on 16 vCPUs (AMD EPYC, Intel Xeon).", "HSE06 single point, 4 runs (168 atoms): 423 to 811 s each on 16 vCPUs (AMD EPYC, Intel Xeon)."]}